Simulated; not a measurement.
{"material": "amorphous Si₅₉Sr₂₃Ca₁₈ oxide", "family": "silicate glasses and oxynitrides", "design": {"base": "Si", "second": "Sr", "second_percent": 23, "third": "Ca", "third_percent": 18, "fourth": null, "fourth_percent": 0, "nitrogen": 0}, "nominal_atomic_percent": {"Ca": 6.95, "O": 61.39, "Si": 22.78, "Sr": 8.88}, "method": "One cell of this glass, which learned potentials quenched from the melt and DFT then relaxed. One cell's values scatter about the glass's. Springs kept the hot anions from pairing. So fast a quench leaves more disorder than a real glass has, and the composition may really crystallise or unmix. VASP then calculated the cells in r²SCAN+rVV10 at one k-point, without spin. A cell counts as relaxed if no force is over 0.15 eV/Å. A learned potential proposes how the ions follow a strain or a field, and directions in which it slides are pinned. That can leave one cell's modulus a fifth too high. The moduli are Voigt's averages, an upper bound. Neighbours are counted within 1.32 times the cation's usual distance to its three nearest anions, and their means are over the cations. The mean bond length averages each kind of bond's median. The formation energy is from the elements' crystals and molecules, whose runs had their own cutoff and k-meshes, with no correction. The electrons' responses are plain r²SCAN's. The spectrum is of independent electrons on a finer mesh, with the empty bands raised by HSE06's shift. Tauc's line is fitted where α is 30,000 to 200,000 per cm, and no gap is given where it ends well below the cells' lowest transitions. The index is at 633 nm, from ε∞ in a finite field, with that spectrum's dispersion.", "check_against_measurements": {"summary": "Against measurements on dense films and bulk glasses of oxides and oxynitrides, this method's mean error, and its root-mean-square error in a change, were: density 1% low and 5% (45 cases); Young's modulus 18% low and 21% (29 cases); index 1% high and 3% (34 cases); dielectric constant κ 3% low and 37% (76 cases); Tauc gap 13% low and 23% (31 cases, and 1 with no value). Over amorphous materials of all sorts, they were 1% high and 2% for 50 bond lengths, and 1% high and 13% for 53 coordination numbers. No formation energy or thermal conductivity was compared.", "properties": {"density": {"bar": "met", "least_change_taken_as_resolved": "12%"}, "Young's modulus": {"bar": "missed, with an error in a change of 21% (23% among films), against a bar of 11% and 64% for predicting no change", "least_change_taken_as_resolved": "26%"}, "refractive index": {"bar": "missed, with an error in a change of 4.1% among films, against a bar of 3.5% and 19% for predicting no change", "least_change_taken_as_resolved": "7%"}, "dielectric constant κ": {"bar": "missed, with an error in a change of 37% (45% among films), against a bar of 15% and 90% for predicting no change", "least_change_taken_as_resolved": "57%"}, "Tauc gap": {"bar": "missed, with an error in a change of 23%, against a bar of 9% and 39% for predicting no change", "least_change_taken_as_resolved": "26%"}, "mean bond length": {"bar": "missed, with an error in a change of 2.7% among films, against a bar of 2% and 22% for predicting no change", "least_change_taken_as_resolved": "4%"}, "mean coordination number": {"bar": "missed, with an error in a change of 13% (15% among films), against a bar of 10% and 69% for predicting no change", "least_change_taken_as_resolved": "17%"}}}, "atoms_in_the_cell": {"Ca": 7, "O": 62, "Si": 23, "Sr": 9}, "density_g_per_cm3": 3.111, "youngs_modulus_gpa": 68.369, "mean_coordination": 5.128, "mean_bond_length_angstrom": 2.115, "formation_energy_ev_per_atom": -3.17, "static_dielectric_constant": 7.699, "refractive_index": 1.61, "tauc_gap_ev": 6.199, "bulk_modulus_gpa": 53.238, "shear_modulus_gpa": 26.583, "electronic_dielectric_constant": 2.554, "hse06_gap_between_levels_at_gamma_ev": 5.61, "failures": [], "structure_from_the_learned_potential": {"cubic_cell_side_angstrom": 11.342, "positions_angstrom": {"Ca": [[7.411, 7.323, 2.702], [8.909, 1.935, 1.497], [2.176, 6.7, 7.345], [5.131, 3.239, 2.511], [0.645, 7.641, 9.945], [11.065, 4.563, 8.469], [5.52, 11.077, 1.823]], "O": [[10.007, 2.908, 9.647], [0.911, 8.045, 0.756], [1.464, 1.072, 3.776], [11.319, 7.186, 7.749], [10.311, 2.875, 6.695], [7.309, 3.191, 2.701], [5.462, 8.679, 2.179], [10.134, 11.073, 2.892], [0.031, 0.325, 9.548], [7.804, 1.834, 10.592], [8.315, 9.504, 4.124], [4.634, 9.604, 4.556], [4.189, 10.238, 10.226], [4.332, 4.6, 4.176], [2.656, 4.009, 11.287], [5.303, 7.072, 4.246], [6.339, 8.083, 9.009], [1.723, 5.714, 9.476], [5.49, 1.914, 9.374], [1.531, 4.45, 7.027], [1.98, 6.708, 5.136], [8.732, 4.494, 0.463], [8.615, 9.151, 1.68], [4.029, 1.366, 3.122], [10.406, 6.199, 1.539], [9.884, 8.909, 6.203], [2.163, 3.118, 2.268], [8.471, 8.111, 10.639], [10.344, 9.409, 8.767], [7.928, 2.807, 7.977], [5.431, 1.714, 0.665], [2.583, 8.523, 8.874], [4.272, 6.074, 6.57], [0.653, 0.309, 6.817], [0.025, 3.909, 0.674], [6.816, 10.105, 11.235], [3.4, 3.774, 8.793], [1.588, 9.473, 4.666], [1.588, 5.624, 1.866], [2.289, 0.595, 1.271], [7.372, 9.73, 6.631], [1.409, 2.276, 8.556], [3.116, 2.43, 6.411], [9.82, 2.919, 3.361], [8.77, 5.016, 6.713], [6.695, 6.215, 0.947], [6.421, 5.259, 5.766], [2.359, 11.27, 8.783], [6.304, 3.917, 10.954], [8.019, 2.931, 5.3], [4.35, 5.807, 10.067], [8.912, 0.466, 8.742], [9.481, 10.521, 10.975], [8.411, 5.225, 4.051], [7.922, 7.369, 5.396], [7.504, 5.819, 9.764], [0.441, 7.631, 3.247], [7.629, 0.178, 2.401], [10.498, 5.839, 10.278], [8.736, 7.468, 8.089], [3.036, 8.013, 3.072], [4.299, 10.173, 7.578]], "Si": [[8.817, 3.332, 6.664], [1.014, 0.701, 8.286], [6.219, 2.287, 10.739], [8.261, 9.504, 0.11], [1.563, 4.155, 1.156], [8.415, 3.542, 3.794], [8.692, 10.404, 2.807], [2.495, 1.465, 2.61], [7.312, 5.162, 11.279], [4.563, 8.419, 3.5], [7.941, 5.757, 5.523], [8.765, 2.074, 9.235], [4.926, 5.703, 5.146], [3.338, 9.942, 8.872], [7.739, 7.405, 9.357], [10.127, 8.207, 7.65], [3.029, 4.948, 9.938], [1.769, 7.968, 4.2], [2.39, 3.203, 7.576], [10.018, 10.833, 9.469], [8.355, 8.981, 5.662], [10.247, 5.109, 0.305], [0.516, 6.911, 1.803]], "Sr": [[3.01, 11.327, 5.557], [5.397, 8.363, 6.626], [1.978, 4.269, 4.657], [10.708, 1.081, 4.962], [4.916, 7.966, 11.088], [6.349, 10.821, 8.83], [5.706, 4.456, 8.292], [0.913, 10.138, 2.261], [3.256, 1.389, 10.537]]}}, "structure_relaxed_by_dft": {"cubic_cell_side_angstrom": 11.305, "positions_angstrom": {"Ca": [[7.394, 7.311, 2.699], [8.908, 1.917, 1.468], [2.189, 6.677, 7.336], [5.115, 3.207, 2.513], [0.647, 7.625, 9.919], [11.036, 4.559, 8.452], [5.48, 11.035, 1.802]], "O": [[9.985, 2.901, 9.637], [0.891, 8.026, 0.762], [1.465, 1.059, 3.781], [11.299, 7.157, 7.717], [10.302, 2.878, 6.688], [7.298, 3.192, 2.671], [5.45, 8.649, 2.174], [10.09, 11.073, 2.86], [0.045, 0.328, 9.544], [7.772, 1.816, 10.556], [8.275, 9.5, 4.113], [4.613, 9.565, 4.554], [4.169, 10.214, 10.211], [4.287, 4.561, 4.162], [2.672, 3.987, 11.261], [5.26, 7.034, 4.232], [6.312, 8.05, 8.97], [1.716, 5.692, 9.47], [5.464, 1.904, 9.326], [1.527, 4.447, 7.008], [2.007, 6.688, 5.129], [8.703, 4.457, 0.455], [8.582, 9.127, 1.679], [4.025, 1.335, 3.111], [10.36, 6.164, 1.555], [9.853, 8.879, 6.168], [2.162, 3.103, 2.276], [8.449, 8.088, 10.596], [10.313, 9.377, 8.738], [7.907, 2.802, 7.949], [5.391, 1.706, 0.658], [2.575, 8.487, 8.855], [4.267, 6.015, 6.571], [0.614, 0.296, 6.804], [0.036, 3.892, 0.665], [6.782, 10.074, 11.192], [3.397, 3.767, 8.763], [1.569, 9.453, 4.674], [1.592, 5.613, 1.862], [2.263, 0.591, 1.263], [7.337, 9.715, 6.624], [1.408, 2.274, 8.536], [3.101, 2.416, 6.38], [9.824, 2.931, 3.32], [8.742, 5.01, 6.692], [6.682, 6.207, 0.943], [6.404, 5.221, 5.715], [2.355, 11.233, 8.74], [6.277, 3.902, 10.912], [8.025, 2.919, 5.263], [4.356, 5.789, 10.043], [8.895, 0.465, 8.704], [9.451, 10.5, 10.952], [8.411, 5.223, 4.025], [7.866, 7.361, 5.373], [7.489, 5.787, 9.724], [0.427, 7.598, 3.261], [7.579, 0.194, 2.381], [10.458, 5.838, 10.25], [8.712, 7.439, 8.048], [3.01, 8.003, 3.051], [4.293, 10.132, 7.558]], "Si": [[8.801, 3.328, 6.639], [1.007, 0.702, 8.261], [6.187, 2.276, 10.698], [8.231, 9.477, 0.108], [1.57, 4.139, 1.158], [8.413, 3.544, 3.758], [8.649, 10.392, 2.794], [2.489, 1.451, 2.609], [7.289, 5.139, 11.243], [4.541, 8.386, 3.488], [7.919, 5.746, 5.495], [8.742, 2.071, 9.209], [4.899, 5.662, 5.126], [3.33, 9.908, 8.851], [7.717, 7.373, 9.319], [10.104, 8.178, 7.615], [3.033, 4.93, 9.916], [1.761, 7.95, 4.2], [2.386, 3.197, 7.552], [9.996, 10.8, 9.446], [8.317, 8.969, 5.644], [10.213, 5.086, 0.307], [0.502, 6.888, 1.811]], "Sr": [[3.023, 11.291, 5.544], [5.373, 8.319, 6.608], [1.932, 4.252, 4.641], [10.677, 1.086, 4.943], [4.902, 7.944, 11.061], [6.327, 10.797, 8.794], [5.697, 4.446, 8.258], [0.897, 10.107, 2.268], [3.236, 1.387, 10.498]]}}, "run_times": ["melt and quench on the learned potential PET-MAD-S 1.6 (with VASP's single points, to correct its pressure), 5 runs (101 atoms): 7,152 to 7,982 s each on 4 vCPUs (AMD EPYC).", "r²SCAN+rVV10 relaxation in VASP, 6 runs (101 atoms): 287 to 1,541 s each on 16 vCPUs (AMD EPYC, Intel Xeon).", "r²SCAN response to a field in VASP, 4 runs (101 atoms): 1,671 to 2,883 s each on 16 vCPUs (AMD EPYC).", "r²SCAN+rVV10 force constants in VASP, 4 runs (101 atoms): 748 to 1,054 s each on 16 vCPUs (AMD EPYC).", "r²SCAN+rVV10 elastic constants in VASP, 6 runs (101 atoms): 783 to 1,228 s each on 16 vCPUs (AMD EPYC, Intel Xeon).", "HSE06 levels in VASP, 4 runs (101 atoms): 195 to 276 s each on 16 vCPUs (AMD EPYC).", "r²SCAN optical spectrum in VASP, 4 runs (101 atoms): 555 to 1,266 s each on 16 vCPUs (AMD EPYC).", "melt and quench on the learned potential PET-MAD-S 1.6 (101 atoms): 3,218 s on 4 vCPUs (Intel Xeon)."]}